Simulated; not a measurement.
{"formula": "Sc6PdSb2", "space_group": "P-62m", "property": "orbital make-up of the electronic states", "method": {"name": "r²SCAN, with Löwdin's projections of the states", "program": "our DFT code", "known_error": "In our tests on 61 crystals, our DFT code and VASP agreed within 0.05 eV on a centre and 1 point on a share nine times in ten, but another choice of orbitals often changes a share by 10 to 60% of itself, and typically moves a centre by 0.1 eV, or by 0.3 for an early metal's d and 0.7 for a metal's p."}, "notes": ["Our DFT code projects the states on free atoms' orbitals, made orthogonal by Löwdin's method, and our own script averages over energy, so counts and shares are approximate.", "A shell's centre is the mean energy of the middle 80% of its filled states, over all its element's atoms, and its marks are the means around their 10% and 90% points. Its count includes its share of the bonds, so a formally empty shell has one too.", "Energies are from the Fermi level, and states are counted down to −12 eV, or −17 for Sc 3d, Sb 5s and Sb 5p. A shell may have gaps between its marks, so its centre is a mean and needn't be a level. Weight in a distant band can pull a mark far out, and the centre too.", "Densities of states are of both spins, and are converged to about 5%, except beside narrow peaks and in dips. Those at the Fermi level are averaged over about 0.1 eV, so beside a steep edge they take in its tail.", "The rest of the states lies in shells that aren't named, such as most elements' outer s, or in no orbital, as between the atoms. Most metals' empty p shells aren't projected on, so their neighbours' counts and shares take in part of that weight.", "The d shell of Sc is wide enough to take in part of the neighbours' states, so its weight in the filled states and at the Fermi level can be too high.", "These states are calculated without spin–orbit coupling, which would split Sb 5p.", "The remaining notes are on the crystal's structure and ground state.", "r²SCAN can give a metal moments that are too large, or that the real one lacks, and can choose the wrong order."], "structure": {"cell": {"a": 7.748, "c": 3.915}, "sites": [["Sc", "3f", 0.4023, 0, 0], ["Sc", "3g", 0.7564, 0, 0.5], ["Pd", "1a", 0, 0, 0], ["Sb", "2d", "1/3", "2/3", 0.5]], "relaxed_in": "r²SCAN", "starting_structure": "a calculated one from the Alexandria database"}, "values": {"filled_shells": {"Sc 3d": {"electrons_per_atom": 1.9, "centre_eV": -1.68, "lower_mark_eV": -4.5, "upper_mark_eV": -0.3}, "Pd 4d": {"electrons_per_atom": 9.2, "centre_eV": -3.85, "lower_mark_eV": -4.3, "upper_mark_eV": -3.4}, "Sb 5s": {"electrons_per_atom": 1.6, "centre_eV": -10.18, "lower_mark_eV": -10.7, "upper_mark_eV": -8.2}, "Sb 5p": {"electrons_per_atom": 4.0, "centre_eV": -3.45, "lower_mark_eV": -4.9, "upper_mark_eV": -1.7}}, "states_at_the_fermi_level_per_eV_per_atom": 0.72, "mean_states_per_eV_per_atom_in_ranges_from_the_fermi_level": {"−1.5 to 0 eV": 0.71, "−0.3 to 0 eV": 0.56, "0 to 0.3 eV": 1.09, "0 to 1.5 eV": 1.09}, "shares_at_the_fermi_level_percent": {"Sc 3d": 84, "Sb 5p": 2, "Pd 4d": 2, "the rest": 12}, "states_at_the_fermi_level_per_eV_per_atom_of_its_element": {"Sc 3d": 0.9, "Pd 4d": 0.12, "Sb 5s": 0.01, "Sb 5p": 0.066}}, "ground_state": {"method": "r²SCAN", "program": "our DFT code", "energy_above_hull_meV_per_atom": 28, "magnetic_order": "ferromagnetic"}, "notes_on_the_results": {"notes": ["Within 1.5 eV of the Fermi level the density of states, per eV and atom and averaged over about 0.1 eV, is highest (1.43) at +1.45 eV. Within 1.5 eV of the Fermi level it is lowest (0.44) at −0.30 eV."]}, "run_times": {"this_property": ["Our DFT code, r²SCAN single point with density of states (9 atoms, 324 k-points, 1,700-point k-mesh for the density of states, spin-polarised): 55 s on 16 vCPUs (AMD EPYC)."]}}